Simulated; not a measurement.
{"series": "Responses to fields and strains: Wurtzites with 1 Y on cation sites, in a cell of 48 formula units, stress-free", "what_changes": "the host", "about": "These values are gathered from the members' own records, and the series may have further members that aren't given here. A pair of members is compared in the methods that have both. The methods disagree on it if two put it in opposite orders, each by more than any stated margin, and it's otherwise too close to tell if one is within that margin. Signs are counted likewise. A percentage is null where the mean size is within the margin. Agreement between methods doesn't show that they're right.", "quantities": [{"quantity": "the wurtzite phase's static permittivity along c", "methods_and_checks": [{"for": ["Al0.75Sc0.25N", "Al0.67Sc0.33N", "Al0.83Sc0.17N"], "about": "DFT, for one domain at 0 K, from structures that the learned potential PET-MAD proposed. Each functional has its own relaxations. Against measurements, the static permittivity of stress-free cells in r²SCAN+rVV10 had errors of −35 to +15% (9 values) in AlN and its alloys."}, {"for": ["Ga0.75Sc0.25N"], "about": "DFT, for one domain at 0 K, from structures that the learned potential PET-MAD proposed. Each functional has its own relaxations. Against measurements, the static permittivity of stress-free cells in r²SCAN+rVV10 had errors of +0 to +1% (2 values) in GaN."}], "members": [{"member": "Al0.75Sc0.25N", "r²SCAN+rVV10": 12.19, "r²SCAN": 12.21, "PBEsol": 13.04, "LDA": 12.82, "HSE06": 12.08}, {"member": "Al0.67Sc0.33N", "r²SCAN+rVV10": 13.12, "r²SCAN": 13.09, "PBEsol": 14.14, "LDA": 13.99, "HSE06": 12.96}, {"member": "Al0.83Sc0.17N", "r²SCAN+rVV10": 11.01, "r²SCAN": 11.03, "PBEsol": 11.77, "LDA": 11.52, "HSE06": 10.94}, {"member": "Ga0.75Sc0.25N", "r²SCAN+rVV10": 12.79, "r²SCAN": 12.85, "PBEsol": 13.52, "LDA": 13.15, "HSE06": 12.39}], "agreement": {"margin": 0.05, "all methods": {"on_each_member's_sign": {"agree": 4, "disagree": 0}, "on_each_pair's_order": {"agree": 6, "disagree": 0}}, "r²SCAN against r²SCAN+rVV10": {"on_each_member's_sign": {"agree": 4, "disagree": 0}, "on_each_pair's_order": {"agree": 6, "disagree": 0}, "mean_difference": 0.0175, "mean_absolute_difference_as_percent_of_the_mean_size": 0.3, "mean_absolute_difference_in_changes_between_members_as_percent_of_their_mean_size": 3.9}, "PBEsol against r²SCAN+rVV10": {"on_each_member's_sign": {"agree": 4, "disagree": 0}, "on_each_pair's_order": {"agree": 6, "disagree": 0}, "mean_difference": 0.84, "mean_absolute_difference_as_percent_of_the_mean_size": 6.8, "mean_absolute_difference_in_changes_between_members_as_percent_of_their_mean_size": 13.9}, "LDA against r²SCAN+rVV10": {"on_each_member's_sign": {"agree": 4, "disagree": 0}, "on_each_pair's_order": {"agree": 6, "disagree": 0}, "mean_difference": 0.593, "mean_absolute_difference_as_percent_of_the_mean_size": 4.8, "mean_absolute_difference_in_changes_between_members_as_percent_of_their_mean_size": 23.8}, "HSE06 against r²SCAN+rVV10": {"on_each_member's_sign": {"agree": 4, "disagree": 0}, "on_each_pair's_order": {"agree": 6, "disagree": 0}, "mean_difference": -0.185, "mean_absolute_difference_as_percent_of_the_mean_size": 1.5, "mean_absolute_difference_in_changes_between_members_as_percent_of_their_mean_size": 15.0}}}, {"quantity": "the wurtzite phase's e33, in C/m²", "methods_and_checks": [{"for": ["Al0.75Sc0.25N", "Al0.67Sc0.33N", "Al0.83Sc0.17N"], "about": "DFT, for one domain at 0 K, from structures that the learned potential PET-MAD proposed. Each functional has its own relaxations. Against measurements, the constants e of stress-free cells in r²SCAN+rVV10 had errors of −13 to +24% (14 values) in AlN and its alloys."}, {"for": ["Ga0.75Sc0.25N"], "about": "DFT, for one domain at 0 K, from structures that the learned potential PET-MAD proposed. Each functional has its own relaxations. This quantity wasn't checked against measurements in GaN."}], "members": [{"member": "Al0.75Sc0.25N", "r²SCAN+rVV10": 2.23, "r²SCAN": 2.16, "PBEsol": 2.36, "LDA": 2.48, "HSE06": 2.25}, {"member": "Al0.67Sc0.33N", "r²SCAN+rVV10": 2.56, "r²SCAN": 2.45, "PBEsol": 2.73, "LDA": 2.89, "HSE06": 2.56}, {"member": "Al0.83Sc0.17N", "r²SCAN+rVV10": 1.95, "r²SCAN": 1.88, "PBEsol": 2.04, "LDA": 2.14, "HSE06": 1.97}, {"member": "Ga0.75Sc0.25N", "r²SCAN+rVV10": 1.6, "r²SCAN": 1.51, "PBEsol": 1.56, "LDA": 1.67, "HSE06": 1.53}], "agreement": {"margin": 0.015, "all methods": {"on_each_member's_sign": {"agree": 4, "disagree": 0}, "on_each_pair's_order": {"agree": 6, "disagree": 0}}, "r²SCAN against r²SCAN+rVV10": {"on_each_member's_sign": {"agree": 4, "disagree": 0}, "on_each_pair's_order": {"agree": 6, "disagree": 0}, "mean_difference": -0.085, "mean_absolute_difference_as_percent_of_the_mean_size": 4.1, "mean_absolute_difference_in_changes_between_members_as_percent_of_their_mean_size": 4.4}, "PBEsol against r²SCAN+rVV10": {"on_each_member's_sign": {"agree": 4, "disagree": 0}, "on_each_pair's_order": {"agree": 6, "disagree": 0}, "mean_difference": 0.0875, "mean_absolute_difference_as_percent_of_the_mean_size": 5.2, "mean_absolute_difference_in_changes_between_members_as_percent_of_their_mean_size": 21.2}, "LDA against r²SCAN+rVV10": {"on_each_member's_sign": {"agree": 4, "disagree": 0}, "on_each_pair's_order": {"agree": 6, "disagree": 0}, "mean_difference": 0.21, "mean_absolute_difference_as_percent_of_the_mean_size": 10.1, "mean_absolute_difference_in_changes_between_members_as_percent_of_their_mean_size": 26.6}, "HSE06 against r²SCAN+rVV10": {"on_each_member's_sign": {"agree": 4, "disagree": 0}, "on_each_pair's_order": {"agree": 6, "disagree": 0}, "mean_difference": -0.0075, "mean_absolute_difference_as_percent_of_the_mean_size": 1.3, "mean_absolute_difference_in_changes_between_members_as_percent_of_their_mean_size": 9.2}}}, {"quantity": "the wurtzite phase's d33 with its plane clamped, in pm/V", "methods_and_checks": [{"for": ["Al0.75Sc0.25N", "Al0.67Sc0.33N", "Al0.83Sc0.17N"], "about": "DFT, for one domain at 0 K, from structures that the learned potential PET-MAD proposed. Each functional has its own relaxations. Against measurements, the constants d of stress-free cells in r²SCAN+rVV10 had errors of −22 to +28% (9 values) in AlN and its alloys."}, {"for": ["Ga0.75Sc0.25N"], "about": "DFT, for one domain at 0 K, from structures that the learned potential PET-MAD proposed. Each functional has its own relaxations. This quantity wasn't checked against measurements in GaN."}], "members": [{"member": "Al0.75Sc0.25N", "r²SCAN+rVV10": 9.09, "r²SCAN": 8.73, "PBEsol": 10.64, "LDA": 10.87, "HSE06": 9.25}, {"member": "Al0.67Sc0.33N", "r²SCAN+rVV10": 12.55, "r²SCAN": 11.82, "PBEsol": 15.15, "LDA": 15.85, "HSE06": 12.65}, {"member": "Al0.83Sc0.17N", "r²SCAN+rVV10": 6.97, "r²SCAN": 6.71, "PBEsol": 8.01, "LDA": 8.13, "HSE06": 7.11}, {"member": "Ga0.75Sc0.25N", "r²SCAN+rVV10": 6.18, "r²SCAN": 5.82, "PBEsol": 6.39, "LDA": 6.49, "HSE06": 5.84}], "agreement": {"margin": 0.05, "all methods": {"on_each_member's_sign": {"agree": 4, "disagree": 0}, "on_each_pair's_order": {"agree": 6, "disagree": 0}}, "r²SCAN against r²SCAN+rVV10": {"on_each_member's_sign": {"agree": 4, "disagree": 0}, "on_each_pair's_order": {"agree": 6, "disagree": 0}, "mean_difference": -0.427, "mean_absolute_difference_as_percent_of_the_mean_size": 4.9, "mean_absolute_difference_in_changes_between_members_as_percent_of_their_mean_size": 6.6}, "PBEsol against r²SCAN+rVV10": {"on_each_member's_sign": {"agree": 4, "disagree": 0}, "on_each_pair's_order": {"agree": 6, "disagree": 0}, "mean_difference": 1.35, "mean_absolute_difference_as_percent_of_the_mean_size": 15.5, "mean_absolute_difference_in_changes_between_members_as_percent_of_their_mean_size": 36.2}, "LDA against r²SCAN+rVV10": {"on_each_member's_sign": {"agree": 4, "disagree": 0}, "on_each_pair's_order": {"agree": 6, "disagree": 0}, "mean_difference": 1.64, "mean_absolute_difference_as_percent_of_the_mean_size": 18.8, "mean_absolute_difference_in_changes_between_members_as_percent_of_their_mean_size": 45.2}, "HSE06 against r²SCAN+rVV10": {"on_each_member's_sign": {"agree": 4, "disagree": 0}, "on_each_pair's_order": {"agree": 6, "disagree": 0}, "mean_difference": 0.015, "mean_absolute_difference_as_percent_of_the_mean_size": 2.1, "mean_absolute_difference_in_changes_between_members_as_percent_of_their_mean_size": 7.3}}}, {"quantity": "the wurtzite phase's thickness coupling kt², in %", "methods_and_checks": [{"for": ["Al0.75Sc0.25N", "Al0.67Sc0.33N", "Al0.83Sc0.17N"], "about": "DFT, for one domain at 0 K, from structures that the learned potential PET-MAD proposed. Each functional has its own relaxations. Against measurements, the coupling of stress-free cells in r²SCAN+rVV10 had errors of −4 to +94% (7 values) in AlN and its alloys."}, {"for": ["Ga0.75Sc0.25N"], "about": "DFT, for one domain at 0 K, from structures that the learned potential PET-MAD proposed. Each functional has its own relaxations. This quantity wasn't checked against measurements in GaN."}], "members": [{"member": "Al0.75Sc0.25N", "r²SCAN+rVV10": 15.8, "r²SCAN": 14.8, "PBEsol": 17.8, "LDA": 19.2, "HSE06": 16.3}, {"member": "Al0.67Sc0.33N", "r²SCAN+rVV10": 21.6, "r²SCAN": 20.0, "PBEsol": 24.8, "LDA": 27.0, "HSE06": 22.0}, {"member": "Al0.83Sc0.17N", "r²SCAN+rVV10": 12.2, "r²SCAN": 11.5, "PBEsol": 13.6, "LDA": 14.6, "HSE06": 12.6}, {"member": "Ga0.75Sc0.25N", "r²SCAN+rVV10": 8.0, "r²SCAN": 7.2, "PBEsol": 7.7, "LDA": 8.5, "HSE06": 7.5}], "agreement": {"margin": 0.15, "all methods": {"on_each_member's_sign": {"agree": 4, "disagree": 0}, "on_each_pair's_order": {"agree": 6, "disagree": 0}}, "r²SCAN against r²SCAN+rVV10": {"on_each_member's_sign": {"agree": 4, "disagree": 0}, "on_each_pair's_order": {"agree": 6, "disagree": 0}, "mean_difference": -1.03, "mean_absolute_difference_as_percent_of_the_mean_size": 7.1, "mean_absolute_difference_in_changes_between_members_as_percent_of_their_mean_size": 6.5}, "PBEsol against r²SCAN+rVV10": {"on_each_member's_sign": {"agree": 4, "disagree": 0}, "on_each_pair's_order": {"agree": 6, "disagree": 0}, "mean_difference": 1.57, "mean_absolute_difference_as_percent_of_the_mean_size": 12.0, "mean_absolute_difference_in_changes_between_members_as_percent_of_their_mean_size": 25.0}, "LDA against r²SCAN+rVV10": {"on_each_member's_sign": {"agree": 4, "disagree": 0}, "on_each_pair's_order": {"agree": 6, "disagree": 0}, "mean_difference": 2.92, "mean_absolute_difference_as_percent_of_the_mean_size": 20.3, "mean_absolute_difference_in_changes_between_members_as_percent_of_their_mean_size": 35.4}, "HSE06 against r²SCAN+rVV10": {"on_each_member's_sign": {"agree": 4, "disagree": 0}, "on_each_pair's_order": {"agree": 6, "disagree": 0}, "mean_difference": 0.2, "mean_absolute_difference_as_percent_of_the_mean_size": 3.1, "mean_absolute_difference_in_changes_between_members_as_percent_of_their_mean_size": 6.8}}}, {"quantity": "the wurtzite phase's C33, in GPa", "methods_and_checks": [{"for": ["Al0.75Sc0.25N", "Al0.67Sc0.33N", "Al0.83Sc0.17N"], "about": "DFT, for one domain at 0 K, from structures that the learned potential PET-MAD proposed. Each functional has its own relaxations. Against measurements, the stiffness of stress-free cells in r²SCAN+rVV10 had errors of −16 to +14% (19 values) in AlN and its alloys."}, {"for": ["Ga0.75Sc0.25N"], "about": "DFT, for one domain at 0 K, from structures that the learned potential PET-MAD proposed. Each functional has its own relaxations. Against measurements, the stiffness of stress-free cells in r²SCAN+rVV10 had errors of −2 to +5% (5 values) in GaN."}], "members": [{"member": "Al0.75Sc0.25N", "r²SCAN+rVV10": 246.0, "r²SCAN": 247.0, "PBEsol": 221.0, "LDA": 228.0, "HSE06": 243.0}, {"member": "Al0.67Sc0.33N", "r²SCAN+rVV10": 204.0, "r²SCAN": 207.0, "PBEsol": 180.0, "LDA": 183.0, "HSE06": 203.0}, {"member": "Al0.83Sc0.17N", "r²SCAN+rVV10": 280.0, "r²SCAN": 281.0, "PBEsol": 255.0, "LDA": 263.0, "HSE06": 277.0}, {"member": "Ga0.75Sc0.25N", "r²SCAN+rVV10": 259.0, "r²SCAN": 259.0, "PBEsol": 245.0, "LDA": 257.0, "HSE06": 262.0}], "agreement": {"margin": 1.5, "all methods": {"on_each_member's_sign": {"agree": 4, "disagree": 0}, "on_each_pair's_order": {"agree": 6, "disagree": 0}}, "r²SCAN against r²SCAN+rVV10": {"on_each_member's_sign": {"agree": 4, "disagree": 0}, "on_each_pair's_order": {"agree": 6, "disagree": 0}, "mean_difference": 1.25, "mean_absolute_difference_as_percent_of_the_mean_size": 0.5, "mean_absolute_difference_in_changes_between_members_as_percent_of_their_mean_size": 3.7}, "PBEsol against r²SCAN+rVV10": {"on_each_member's_sign": {"agree": 4, "disagree": 0}, "on_each_pair's_order": {"agree": 6, "disagree": 0}, "mean_difference": -22.0, "mean_absolute_difference_as_percent_of_the_mean_size": 8.9, "mean_absolute_difference_in_changes_between_members_as_percent_of_their_mean_size": 14.1}, "LDA against r²SCAN+rVV10": {"on_each_member's_sign": {"agree": 4, "disagree": 0}, "on_each_pair's_order": {"agree": 6, "disagree": 0}, "mean_difference": -14.5, "mean_absolute_difference_as_percent_of_the_mean_size": 5.9, "mean_absolute_difference_in_changes_between_members_as_percent_of_their_mean_size": 24.1}, "HSE06 against r²SCAN+rVV10": {"on_each_member's_sign": {"agree": 4, "disagree": 0}, "on_each_pair's_order": {"agree": 6, "disagree": 0}, "mean_difference": -1.0, "mean_absolute_difference_as_percent_of_the_mean_size": 1.0, "mean_absolute_difference_in_changes_between_members_as_percent_of_their_mean_size": 8.3}}}]}